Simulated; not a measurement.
{"formula": "Pd2Ga", "space_group": "Pnma", "property": "relaxed structure and ground state", "method": {"name": "PBE", "program": "dft", "in_general": "The crystal is relaxed with density functional theory in a plane-wave PAW code, using PBE, a GGA functional, with spin. DFT starts from a learned potential's guess (PET-MAD or PET-OMat) where that lies near the starting structure, and from the starting structure too where the guess goes far. A few collinear magnetic orders are tried wherever a moment survives, and the relaxation keeps the starting symmetry unless such an order lowers it. All this is at 0 K, for perfectly ordered crystals, without zero-point energy, spin–orbit coupling, a Hubbard U or long-range dispersion forces."}, "structure": {"cell": {"a": 5.58, "b": 4.101, "c": 7.884}, "sites": [["Pd", "4c", 0.0415, 0.25, 0.2082], ["Pd", "4c", 0.1641, 0.25, 0.5664], ["Ga", "4c", 0.2046, 0.25, 0.8922]], "relaxed_in": "PBE", "starting_structure": "a measured one from the Crystallography Open Database", "before_relaxation": {"space_group": "Pnma", "cell": {"a": 5.483, "b": 4.056, "c": 7.786}, "sites": [["Pd", "4c", 0.0429, 0.25, 0.2106], ["Pd", "4c", 0.1651, 0.25, 0.5666], ["Ga", "4c", 0.2016, 0.25, 0.8932]]}}, "values": {"volume_Å3_per_atom": 15.03, "density_g_per_cm3": 10.4, "formation_energy_eV_per_atom": -0.63, "band_gap_eV": 0.0, "magnetic_order": "none"}, "measured": ["Measured at 295 K: a = 5.483 Å, b = 4.056 Å and c = 7.786 Å (Kovnir et al., Zeitschrift für Kristallographie - New Crystal Structures 223, 7, 2008; COD 8102983). The relaxed volume is 4.2% larger. In the measured cell, the relaxed fractional coordinates put every atom within 0.02 Å of its measured place."], "notes_on_the_results": {"notes": ["Relaxed Pd₂Ga: space group Pnma, 12 atoms in the primitive cell, 15.03 Å³ per atom, 10.40 g/cm³", "Neighbours: Pd1 has 5 Ga (2 at 2.59, 1 at 2.65 and 2 at 2.88 Å) and 8 Pd at 2.86 to 3.02 Å. Pd2 has 5 Ga (2 at 2.57, 2 at 2.58 and 1 at 3.03 Å) and 8 Pd at 2.86 to 3.02 Å. Ga has 10 Pd at 2.57 to 3.03 Å. The shortest Ga–Ga distance is 3.51 Å.", "Formation energy: −0.630 eV per atom, from fcc Pd (space group Fm-3m) and α-Ga (space group Cmce).", "Magnetism: no moments. No lower state came from starting with parallel spins.", "Band gap (PBE): none, so it is a metal. The density of states at the Fermi level, averaged over about 0.1 eV, is 0.43 per eV per atom."]}, "run_times": {"this_calculation": ["PBE single point, 5 runs (12 atoms): from 7 s (48 k-points, spin-polarised) to 23 s (490 k-points) on 4 vCPUs (AMD EPYC), summing to 66 s.", "PBE relaxation, 2 runs (12 atoms): 9 s (490 k-points, 5 steps) and 11 s (210 k-points, 6 steps) on 16 vCPUs (AMD EPYC).", "PBE single point with band energies (12 atoms, 240 k-points, bands at 220 k-points): 14 s on 16 vCPUs (Intel Xeon).", "Together these used 13 vCPU-minutes."]}}